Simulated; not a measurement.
{"fragment": "SiHBr", "formula": "SiHBr", "face": "Mo₃Si(110)", "about": "Part of a network of reactions for the thermal atomic layer deposition of Mo3Si on itself. The slab was cut from the crystal at rev-vdW-DF2's lattice (a = 4.891 Å), and is 6.7 Å thick, with its lowest 44% of atoms held and Si outermost. In rev-vdW-DF2 it had the lowest surface energy of 15 endings of 5 low-index faces that aren't polar, each in its smallest cell, at chemical potentials midway between those of the film's equilibria with its two neighbouring solids. In rev-vdW-DF2's tests of this slab with Cl, CO and an adatom, a finer k-mesh than the energies' moved an energy of adsorption by up to 0.008 eV (0.5%), a wider cell (where the site was the same) by 0.005 eV (0.3%), and more held layers by 0.05 eV (3.1%), where the percentages are of those energies' mean size.", "method": "Plane-wave PAW DFT. rev-vdW-DF2 made the structures and vibrations, from starts that learned potentials proposed, and r²SCAN+rVV10, optB88-vdW and RPBE are single points on those structures. optB88-vdW is close kin to rev-vdW-DF2, so their agreement shows little, and RPBE has no dispersion, so it binds large fragments too weakly. A star marks what is adsorbed. Each fragment is alone in its cell on a clean face, where a film that grows is crowded and rough. Energies are electronic, with no zero-point energy unless they say so. The slab is Mo48Si24, with its lowest 32 atoms held, in a cell of 1.35 nm² by 22.5 Å, with a dipole correction. Its k-mesh is 2×2 shifted for structures and 3×3 shifted for energies, which are extrapolated from a Gaussian smearing of 0.2 eV. Each energy had a search for lower electronic states. rev-vdW-DF2's also tested for a magnet, and the other methods have spin only where it found one. Free molecules and solids were relaxed in rev-vdW-DF2 too, in cells and meshes of their own, and each method has one cutoff for them and the slab. Atoms count as bonded within 1.22 times the sum of their covalent radii plus 0.1 Å, and hollows of different stacking aren't told apart. Wavenumbers are with the slab held still, so by the reduced mass the stretch of a bond to one of its atoms is too low, by up to about half where that atom is much the lighter.", "search": "The learned potential PET-MAD relaxed 40 starts, which were made by docking it at random sites. It then tried 16 changes to the lowest. Another learned potential relaxed 96 more starts. DFT relaxed 5 of the proposed structures.", "known_errors": ["Against 9 binding energies of H, O and small molecules on Ru, Rh and Ir, derived from measurements, the mean absolute error was 0.33 eV (29% of the mean size) in rev-vdW-DF2, 0.49 (43%) in r²SCAN+rVV10, 0.33 (29%) in optB88-vdW and 0.29 (25%) in RPBE. In rev-vdW-DF2, all of them were too strong. RPBE's error is mostly that of NH₃ and two alkanes, which it binds too weakly or not at all. In rev-vdW-DF2, 7 differences between them of over 0.2 eV (0.61 on average) were 25% off, and 100% had the right sign. So rev-vdW-DF2 missed our pass mark (0.2 eV and 25%, with differences under 50% off and 85% right in sign). Trends between faces are barely tested. No measured case had a halogen, a precursor or a large ligand, or was on Mo or a compound.", "A random 75 early fragments were searched again, about three times as hard and from another seed. In rev-vdW-DF2 that found a state over 0.1 eV lower (3% of a mean formation energy) in 6 of them, by at most 0.8 eV. The larger ones among them had had about 50 to 65 starts on PET-MAD, where later ones have 112."], "first_starts_that_became_something_else_on_PET-MAD": {"SiH* + Br*": 8, "SiBr* + H*": 1, "Br* + H* + Si*": 1}, "formation_energy_eV": {"reaction": "SiH4(g) + HBr(g) → SiHBr* + 2 H2(g)", "rev-vdW-DF2": -1.85, "r²SCAN+rVV10": -1.91, "optB88-vdW": -1.76, "RPBE": -1.33, "range": "0.58 eV, 34% of their mean size (0.15 eV without RPBE)", "signs": "agree"}, "in_rev-vdW-DF2": {"bonded": "Si to 2 Mo and 2 Si; H to 1 Mo", "bonds_to_the_slab_Å": {"Si1–Si(s)": [2.41, 2.78], "Si1–Mo(s)": [2.44, 2.59], "H2–Mo(s)": [1.83]}, "own_bonds_Å": {"Si1–H2": 1.7, "Si1–Br3": 2.23}, "bader_charge_e": -0.25, "bader_charges_e": {"Si1": 0.89, "H2": -0.52, "Br3": -0.62}, "work_function_eV": {"clean": 4.7, "with_it": 4.81}, "d_band_centre_of_the_bonded_atoms_when_clean_eV": -0.28, "largest_move_of_a_slab_atom_Å": 0.14, "wavenumbers_cm-1": "29 43 123 170 241 489 590 1118 1512", "poses_and_their_eV_above_it_on_the_structures_mesh": [["Si to 2 Mo and 2 Si; H to 1 Mo", 0.0], ["Si to 1 Mo and 1 Si; Br to 1 Mo", 0.03], ["Si to 1 Mo and 1 Si; Br to 1 Mo", 0.2]], "structure_Å": "Si1 0.00 0.00 1.44; H2 -1.68 0.26 1.36; Br3 -0.04 -0.16 3.67; Mo(s) -1.75 0.12 -0.47; Mo(s) 1.41 0.42 -0.51; Si(s) -0.12 -1.93 0.01; Si(s) -0.22 2.36 -0.01"}, "doubts": ["Some of these results are doubtful; see the notes after them."], "notes_on_the_results": {"doubts": ["In DFT 1 of its 5 starts didn't stay whole, and the lowest of those became SiH* + Br*, so this minimum may be a high and short-lived one, whose energy is no guide to how strongly the face binds it."]}, "run_times": ["a search for a fragment's poses with the learned potential PET-MAD (75 atoms): 160 s on 16 vCPUs (AMD EPYC).", "relaxations with a learned potential, and not DFT (75 atoms): 8 s on one shared H100.", "rev-vdW-DF2 relaxation of a slab, 6 runs (72 to 75 atoms): 31 to 246 s each on 16 vCPUs (AMD EPYC).", "rev-vdW-DF2 single point on a slab, with a search for lower electronic states, 4 runs (72 to 75 atoms): 19 to 409 s each on 16 vCPUs (AMD EPYC).", "r²SCAN+rVV10 single point on a slab, with a search for lower electronic states, 2 runs (72 to 75 atoms): 95 to 208 s each on 16 vCPUs (AMD EPYC).", "optB88-vdW single point on a slab, with a search for lower electronic states, 2 runs (72 to 75 atoms): 30 to 53 s each on 16 vCPUs (AMD EPYC).", "RPBE single point on a slab, with a search for lower electronic states, 2 runs (72 to 75 atoms): 39 to 50 s each on 16 vCPUs (AMD EPYC).", "rev-vdW-DF2 force constants of an adsorbate by finite differences in the DFT code (75 atoms): 304 s on 16 vCPUs (AMD EPYC)."]}